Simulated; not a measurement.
{"formula": "KLiRhF6", "space_group": "P312", "property": "magnetocrystalline anisotropy and orbital moments", "method": {"name": "r²SCAN with spin–orbit coupling, by second variation with a local stand-in for r²SCAN's exchange–correlation kernel in the spins' response", "program": "dft", "known_error": "On insulators with first-row d³ or high-spin d⁵ ions in our tests, it missed the measured anisotropy by up to 0.35 meV per magnetic atom."}, "notes": ["These values belong to the calculated collinear order, which may well not be the real one, and another order would have others.", "The finest k-mesh has 2,744 points, with 84 empty bands and a smearing of 0.1 eV.", "The remaining notes are on the crystal's structure and ground state.", "r²SCAN can choose the wrong magnetic order, or give one to a crystal that really has none."], "caution": "Some of these results are doubtful; see the notes after them.", "values": {"anisotropy_constant_MJ_per_m3": null}, "structure": {"cell": {"a": 5.194, "c": 5.827}, "sites": [["K", "1a", 0, 0, 0], ["Li", "1d", "1/3", "2/3", 0.5], ["Rh", "1f", "2/3", "1/3", 0.5], ["F", "6l", 0.3697, 0.0187, 0.3156]], "relaxed_in": "r²SCAN", "starting_structure": "a calculated one from the Alexandria database"}, "ground_state": {"method": "r²SCAN", "program": "dft", "energy_above_hull_meV_per_atom": 24, "magnetic_order": "ferromagnetic", "kind_of_order_is_decided_in_this_method": false}, "notes_on_the_results": {"notes": ["None of the figures below is given as a value, since r²SCAN loses the gap that the crystal has in its ground state.", "Spin–orbit coupling is added to the collinear state by second variation. In r²SCAN the spin moments within atomic spheres are Rh 0.56, F 0.05 μB. The net spin moment gives μ₀M = 0.09 T.", "The easy axis comes out as c. Spins at right angles to it, along [1 −1 0], cost 31.03 meV per magnetic atom more, so K = 36.51 MJ/m³, to within about 17.07 from the k-points and their smearing.", "Orbital moments within atomic spheres, in second variation, with the spins along c and then along [1 −1 0], and positive where parallel to the atom's spin: Rh 0.510 and 0.154; F 0.014 and 0.007 μB.", "The remaining notes are on the crystal's structure and ground state.", "The magnetic order is undecided, since the lowest states are too close to rank with confidence.", "Without a U, the gap in r²SCAN of a compound with moments on an open d shell can be several times too narrow.", "The ground state leaves out spin–orbit coupling, which is strong on Rh, and can change or remove the moments, and with them the order and any gap."]}, "run_times": {"this_property": ["r²SCAN single point with force-theorem magnetic anisotropy (9 atoms, 135 k-points, spin-polarised): 89 s on 4 vCPUs (Intel Xeon).", "r²SCAN single point with force-theorem magnetic anisotropy, 2 runs (9 atoms, 7×7×7 k-mesh, spin-polarised): 51 s and 95 s (14×14×14 k-mesh for the non-self-consistent bands) on 16 vCPUs (Intel Xeon).", "pymatgen, Ewald sums of magnetic dipoles: 1 s on 4 vCPUs (AMD EPYC).", "Together these used 45 vCPU-minutes."]}}